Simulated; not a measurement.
{"formula": "Sc2ZrNiIr2Al3", "space_group": "Amm2", "property": "plasma frequency and Fermi velocity", "method": {"name": "r²SCAN", "program": "The DFT code and BoltzTraP2 26.3.1", "known_error": "In our tests on 28 metals, its plasma frequencies missed the measured ones by 13% in the median and were mostly too high, most of all in the magnets Fe and FeSn, at 1.7 and 2.6 times the measured."}, "notes": ["BoltzTraP2 interpolated the bands from 1526 irreducible k-points. The sums over the Fermi surface are at 300 K, without spin–orbit coupling. The plasma frequency is Drude's, unscreened. All electrons are taken to have one mean free path λ, which isn't calculated. Correlations that make electrons heavier are left out."], "values": {"plasma_frequency_eV": 4.03, "rms_fermi_velocity_1e5_m_per_s": 3.78, "resistivity_times_mean_free_path_1e-16_ohm_m2": 13.4, "lowest_plasma_frequency_eV": 2.47, "highest_plasma_frequency_eV": 5.86, "resistivity_times_mean_free_path_along_best_axis_1e-16_ohm_m2": 7.18, "resistivity_times_mean_free_path_along_worst_axis_1e-16_ohm_m2": 28.6}, "structure": {"cell": {"a": 3.595, "b": 12.019, "c": 6.916}, "sites": [["Sc", "4d", 0, 0.203, 0], ["Zr", "2a", 0, 0, 0.3864], ["Ni", "2a", 0, 0, 0.7911], ["Ir", "4e", 0.5, 0.1662, 0.2957], ["Al", "2b", 0.5, 0, 0.036], ["Al", "4e", 0.5, 0.1228, 0.6745]], "relaxed_in": "r²SCAN", "starting_structure": "a calculated one from the Open Quantum Materials Database"}, "ground_state": {"method": "r²SCAN", "program": "dft", "energy_above_hull_meV_per_atom": 60, "magnetic_order": "none"}, "notes_on_the_results": {"notes": ["The plasma frequency is 5.86 eV along a, 2.86 along c and 2.47 along b, with a root mean square of 4.03. On their own k-mesh, these sums have 0.72 states per eV and atom at the Fermi level.", "The resistivity times λ is 7.18 × 10⁻¹⁶ Ω m² along a, 20.5 along c and 28.6 along b, with a harmonic mean of 13.4."]}, "run_times": {"this_property": ["r²SCAN single point with band energies (9 atoms, 288 k-points, bands at 100 k-points): 28 s on 4 vCPUs (AMD EPYC).", "r²SCAN single point with band energies, 6 runs (9 atoms, 288 k-points): from 11 s (bands at 580 k-points) to 38 s (bands at 1,526 k-points) on 16 vCPUs (AMD EPYC), summing to 2.1 min.", "BoltzTraP2, band interpolation and Boltzmann transport, 4 runs (9 atoms, 6 bands): from 5 s (100 irreducible k-points) to 17 s (1,526 irreducible k-points) on 4 vCPUs (AMD EPYC), summing to 37 s.", "Together these used 38 vCPU-minutes."]}}